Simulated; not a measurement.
{"material": "amorphous Ti₇₅Nb₂₀Ge₅ oxide", "family": "optical oxide films and glasses", "design": {"base": "Ti", "second": "Ge", "second_percent": 5, "third": "Nb", "third_percent": 20, "fourth": null, "fourth_percent": 0}, "nominal_atomic_percent": {"Ge": 1.61, "Nb": 6.45, "O": 67.74, "Ti": 24.19}, "method": "One cell of this glass, which learned potentials quenched from the melt and DFT then relaxed. One cell's values scatter about the glass's. Springs kept the hot anions from pairing. So fast a quench leaves more disorder than a real glass has, and the composition may really crystallise or unmix. VASP then calculated the cells in r²SCAN+rVV10 at one k-point, without spin. A cell counts as relaxed if no force is over 0.15 eV/Å. A learned potential proposes how the ions follow a strain or a field, and directions in which it slides are pinned. That can leave one cell's modulus a fifth too high. The moduli are Voigt's averages, an upper bound. Neighbours are counted within 1.32 times the cation's usual distance to its three nearest anions, and their means are over the cations. The mean bond length averages each kind of bond's median. The formation energy is from the elements' crystals and molecules, whose runs had their own cutoff and k-meshes, with no correction. The electrons' responses are plain r²SCAN's. The spectrum is of independent electrons on a finer mesh, with the empty bands raised by HSE06's shift. Tauc's line is fitted where α is 30,000 to 200,000 per cm, and no gap is given where it ends well below the cells' lowest transitions. The index is at 633 nm, from ε∞ in a finite field, with that spectrum's dispersion.", "check_against_measurements": {"summary": "Against measurements on dense films and bulk glasses of oxides and oxynitrides, this method's mean error, and its root-mean-square error in a change, were: density 1% low and 5% (45 cases); Young's modulus 18% low and 21% (29 cases); index 1% high and 3% (34 cases); dielectric constant κ 3% low and 37% (76 cases); Tauc gap 13% low and 23% (31 cases, and 1 with no value). Over amorphous materials of all sorts, they were 1% high and 2% for 50 bond lengths, and 1% high and 13% for 53 coordination numbers. No formation energy or thermal conductivity was compared.", "properties": {"density": {"bar": "met", "least_change_taken_as_resolved": "12%"}, "Young's modulus": {"bar": "missed, with an error in a change of 21% (23% among films), against a bar of 11% and 64% for predicting no change", "least_change_taken_as_resolved": "26%"}, "refractive index": {"bar": "missed, with an error in a change of 4.1% among films, against a bar of 3.5% and 19% for predicting no change", "least_change_taken_as_resolved": "7%"}, "dielectric constant κ": {"bar": "missed, with an error in a change of 37% (45% among films), against a bar of 15% and 90% for predicting no change", "least_change_taken_as_resolved": "57%"}, "Tauc gap": {"bar": "missed, with an error in a change of 23%, against a bar of 9% and 39% for predicting no change", "least_change_taken_as_resolved": "26%"}, "mean bond length": {"bar": "missed, with an error in a change of 2.7% among films, against a bar of 2% and 22% for predicting no change", "least_change_taken_as_resolved": "4%"}, "mean coordination number": {"bar": "missed, with an error in a change of 13% (15% among films), against a bar of 10% and 69% for predicting no change", "least_change_taken_as_resolved": "17%"}}}, "atoms_in_the_cell": {"Ge": 2, "Nb": 6, "O": 67, "Ti": 24}, "density_g_per_cm3": 4.002, "youngs_modulus_gpa": 111.318, "mean_coordination": 5.469, "mean_bond_length_angstrom": 1.947, "formation_energy_ev_per_atom": -3.106, "static_dielectric_constant": 22.848, "refractive_index": 2.294, "tauc_gap_ev": 4.2, "bulk_modulus_gpa": 87.025, "shear_modulus_gpa": 43.253, "electronic_dielectric_constant": 4.965, "hse06_gap_between_levels_at_gamma_ev": 4.199, "failures": [], "structure_from_the_learned_potential": {"cubic_cell_side_angstrom": 10.653, "positions_angstrom": {"Ge": [[5.461, 0.349, 8.399], [1.28, 1.533, 2.566]], "Nb": [[4.367, 6.604, 10.241], [10.092, 7.645, 9.013], [5.185, 7.147, 6.801], [8.757, 2.243, 1.365], [10.402, 0.247, 9.33], [1.227, 3.78, 5.068]], "O": [[6.753, 9.788, 8.78], [5.169, 8.543, 0.189], [4.661, 0.04, 6.876], [0.298, 8.294, 1.874], [10.189, 5.375, 1.541], [1.174, 1.121, 8.594], [3.045, 7.075, 0.727], [6.07, 0.239, 4.286], [5.565, 5.931, 1.787], [5.891, 3.808, 5.92], [9.269, 8.626, 5.807], [4.987, 2.692, 1.196], [8.362, 2.912, 5.409], [8.113, 7.614, 8.402], [1.014, 8.733, 4.829], [6.356, 8.663, 6.222], [8.022, 6.801, 2.177], [9.904, 0.608, 0.366], [10.398, 4.29, 4.107], [0.614, 7.14, 7.566], [0.259, 2.826, 6.506], [7.533, 1.653, 0.004], [0.787, 9.161, 9.797], [7.936, 0.277, 6.497], [5.968, 3.705, 3.12], [8.798, 9.54, 3.246], [6.159, 8.414, 3.484], [7.404, 9.255, 1.19], [4.788, 7.671, 8.477], [1.744, 4.135, 0.565], [2.947, 6.136, 9.028], [6.225, 1.903, 8.312], [9.934, 6.89, 3.821], [9.59, 9.506, 8.233], [1.715, 2.294, 4.094], [3.477, 10.136, 4.102], [2.988, 4.591, 4.236], [0.669, 6.736, 10.263], [2.477, 3.844, 6.761], [9.648, 3.288, 10.446], [4.363, 2.188, 4.149], [0.918, 4.456, 8.659], [0.837, 10.562, 3.092], [1.351, 5.899, 5.556], [4.295, 0.247, 9.7], [6.608, 5.93, 7.134], [2.667, 9.493, 1.388], [10.384, 2.278, 2.309], [6.998, 4.226, 10.028], [2.51, 1.648, 1.351], [7.536, 1.322, 2.614], [8.997, 8.198, 10.621], [5.049, 6.028, 4.532], [6.519, 6.649, 10.054], [9.202, 5.799, 6.253], [5.334, 0.142, 1.881], [8.077, 4.005, 7.807], [3.627, 6.02, 6.659], [3.055, 2.759, 9.238], [7.992, 3.913, 1.813], [4.499, 4.724, 10.595], [9.37, 5.781, 9.374], [7.592, 5.469, 4.257], [10.268, 0.613, 5.438], [3.993, 8.146, 5.541], [2.698, 7.396, 3.298], [9.17, 1.54, 8.369]], "Ti": [[6.369, 6.611, 3.275], [10.305, 6.962, 5.628], [5.565, 1.822, 2.905], [10.227, 9.789, 4.516], [3.117, 6.447, 4.723], [4.91, 9.833, 5.294], [1.614, 2.895, 8.063], [7.617, 4.506, 5.955], [2.199, 9.189, 3.373], [9.24, 5.372, 3.052], [6.963, 10.012, 2.861], [3.204, 3.151, 0.293], [7.076, 8.426, 10.113], [9.056, 8.236, 1.847], [4.805, 3.952, 4.538], [7.973, 9.285, 7.039], [7.661, 2.625, 9.138], [0.087, 4.738, 10.577], [7.652, 5.599, 8.795], [6.064, 4.244, 1.131], [9.228, 1.74, 6.42], [1.475, 8.132, 0.561], [4.261, 10.059, 0.65], [1.985, 5.708, 7.602]]}}, "structure_relaxed_by_dft": {"cubic_cell_side_angstrom": 10.665, "positions_angstrom": {"Ge": [[5.475, 0.319, 8.41], [1.293, 1.538, 2.584]], "Nb": [[4.396, 6.608, 10.259], [10.091, 7.659, 9.029], [5.203, 7.146, 6.803], [8.796, 2.253, 1.345], [10.435, 0.249, 9.339], [1.209, 3.814, 5.075]], "O": [[6.774, 9.776, 8.797], [5.205, 8.548, 0.196], [4.699, 0.003, 6.868], [0.323, 8.301, 1.887], [10.153, 5.457, 1.51], [1.161, 1.133, 8.542], [3.068, 7.112, 0.705], [6.092, 0.249, 4.271], [5.535, 5.927, 1.789], [5.895, 3.828, 5.921], [9.301, 8.637, 5.837], [5.016, 2.683, 1.175], [8.381, 2.919, 5.418], [8.124, 7.608, 8.416], [1.002, 8.709, 4.804], [6.379, 8.654, 6.243], [7.965, 6.769, 2.156], [9.941, 0.645, 0.361], [10.412, 4.354, 4.077], [0.582, 7.145, 7.581], [0.233, 2.891, 6.512], [7.574, 1.637, 10.664], [0.78, 9.179, 9.809], [7.95, 0.276, 6.506], [5.964, 3.693, 3.114], [8.831, 9.538, 3.267], [6.165, 8.44, 3.513], [7.438, 9.242, 1.215], [4.817, 7.651, 8.495], [1.749, 4.165, 0.59], [2.968, 6.12, 9.042], [6.232, 1.886, 8.332], [9.823, 6.945, 3.775], [9.551, 9.527, 8.299], [1.703, 2.313, 4.117], [3.495, 10.15, 4.097], [2.986, 4.599, 4.265], [0.688, 6.749, 10.275], [2.464, 3.893, 6.776], [9.646, 3.331, 10.48], [4.367, 2.179, 4.149], [0.903, 4.473, 8.678], [0.842, 10.579, 3.113], [1.326, 5.923, 5.55], [4.308, 0.238, 9.716], [6.614, 5.921, 7.159], [2.678, 9.508, 1.403], [10.405, 2.28, 2.319], [7.014, 4.213, 10.05], [2.527, 1.668, 1.371], [7.554, 1.318, 2.595], [9.022, 8.139, 0.013], [5.04, 6.022, 4.538], [6.551, 6.639, 10.088], [9.179, 5.809, 6.233], [5.356, 0.14, 1.87], [8.081, 3.995, 7.82], [3.586, 6.096, 6.66], [3.029, 2.781, 9.266], [8.025, 3.933, 1.85], [4.507, 4.715, 10.605], [9.39, 5.785, 9.375], [7.564, 5.468, 4.255], [10.309, 0.626, 5.472], [4.043, 8.146, 5.51], [2.713, 7.411, 3.292], [9.189, 1.555, 8.386]], "Ti": [[6.348, 6.631, 3.282], [10.286, 6.965, 5.568], [5.591, 1.812, 2.904], [10.25, 9.807, 4.538], [3.112, 6.465, 4.729], [4.942, 9.83, 5.266], [1.609, 2.917, 8.071], [7.629, 4.514, 5.952], [2.214, 9.202, 3.361], [9.181, 5.325, 3.007], [7.006, 10.036, 2.847], [3.209, 3.168, 0.307], [7.121, 8.411, 10.146], [9.091, 8.165, 1.924], [4.796, 3.932, 4.543], [7.983, 9.292, 7.058], [7.668, 2.616, 9.145], [0.098, 4.774, 10.596], [7.666, 5.588, 8.807], [6.062, 4.247, 1.125], [9.246, 1.748, 6.442], [1.479, 8.148, 0.554], [4.282, 10.052, 0.653], [1.967, 5.74, 7.629]]}}, "run_times": ["melt and quench on the learned potential PET-MAD-S 1.6 (with VASP's single points, to correct its pressure), 6 runs (99 to 103 atoms): 7,793 to 11,191 s each on 4 vCPUs (AMD EPYC).", "r²SCAN+rVV10 relaxation in VASP, 6 runs (99 to 103 atoms): 956 to 9,910 s each on 16 vCPUs (AMD EPYC, Intel Xeon).", "r²SCAN response to a field in VASP, 4 runs (99 to 103 atoms): 1,921 to 3,018 s each on 16 vCPUs (AMD EPYC, Intel Xeon).", "r²SCAN+rVV10 force constants in VASP, 4 runs (99 to 103 atoms): 1,419 to 3,666 s each on 16 vCPUs (AMD EPYC, Intel Xeon).", "r²SCAN+rVV10 elastic constants in VASP, 5 runs (99 to 103 atoms): 1,343 to 3,790 s each on 16 vCPUs (AMD EPYC).", "HSE06 levels in VASP, 4 runs (99 to 103 atoms): 202 to 295 s each on 16 vCPUs (AMD EPYC, Intel Xeon).", "r²SCAN optical spectrum in VASP, 4 runs (99 to 103 atoms): 735 to 1,474 s each on 16 vCPUs (AMD EPYC, Intel Xeon).", "r²SCAN response to a field in VASP (again, by damped steps, as the Born charges had missed their sum rule) (102 atoms): 8,177 s on 16 vCPUs (AMD EPYC).", "r²SCAN+rVV10 elastic constants in VASP, with no result: 7,487 s on 16 vCPUs (AMD EPYC)."]}